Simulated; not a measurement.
{"formula": "Li2TlAlTe4", "space_group": "I-4", "property": "relaxed structure and formation energy", "method": {"name": "r²SCAN+rVV10", "program": "dft"}, "notes": ["A learned potential took the relaxation's first steps, and DFT finished it. No distortion of lower symmetry was looked for, except any that an order of spins or orbitals brings, so the crystal may be unstable against one.", "The values with spin–orbit coupling rest on a further run, with no atom moved. All the others leave it out.", "The hull is built from a list of measured and predicted phases of these elements, in the same method. Most of those were relaxed by a learned potential and then loosely by DFT, which in a few left the potential's cell as it was.", "Without spin–orbit coupling, which lowers free atoms of Tl, Pb, Bi and Po, the cohesive energy is too high.", "A label such as Li1 counts that element's sites, in the structure's order.", "The formation energy is relative to bcc Li, hcp Tl, fcc Al and trigonal Te.", "Our list of phases has no other structure of this formula, so none was compared.", "The gap in r²SCAN+rVV10 is typically 20 to 30% too narrow, by our tests.", "With spin–orbit coupling a gap in r²SCAN+rVV10 is usually too narrow, so it needn't be nearer the real one than the gap without."], "structure": {"cell": {"a": 6.405, "c": 12.332}, "sites": [["Li", "2a", 0, 0, 0], ["Li", "2c", 0, 0.5, 0.25], ["Tl", "2b", 0, 0, 0.5], ["Al", "2d", 0, 0.5, 0.75], ["Te", "8g", 0.2316, 0.2496, 0.8671]], "relaxed_in": "r²SCAN+rVV10", "before_relaxation": {"source": "a calculated one from the Open Quantum Materials Database", "space_group": "I-4", "cell": {"a": 6.432, "c": 12.554}, "sites": [["Li", "2a", 0, 0, 0], ["Li", "2c", 0, 0.5, 0.25], ["Tl", "2b", 0, 0, 0.5], ["Al", "2d", 0, 0.5, 0.75], ["Te", "8g", 0.2304, 0.2469, 0.8667]]}}, "values": {"formation_energy_eV_per_atom": -0.673, "energy_above_hull_meV_per_atom": 44, "cohesive_energy_eV_per_atom": 3.09, "band_gap_eV": 1.24, "gap_is_direct": false, "least_direct_gap_eV": 1.56, "density_g_per_cm3": 4.96, "volume_Å3_per_atom": 31.62, "magnetic_order": "none", "formation_energy_with_spin_orbit_eV_per_atom": -0.669, "band_gap_with_spin_orbit_eV": 1.01, "least_direct_gap_with_spin_orbit_eV": 1.31, "dimensions_of_bonding": 3, "is_polar": false, "nearest_neighbours_Å": {"Al–Te": 2.62, "Li–Te": 2.73, "Tl–Te": 2.87}, "neighbours": {"Li1": "4 Te at 2.73 Å [LiTe₄ tetrahedron]", "Li2": "4 Te at 2.76 Å [LiTe₄ tetrahedron, angles 106 to 117°]", "Tl": "4 Te at 2.87 Å [TlTe₄ tetrahedron]", "Al": "4 Te at 2.62 Å [AlTe₄ tetrahedron]", "Te": "1 Al at 2.62 Å, 2 Li at 2.73 and 2.76 Å and 1 Tl at 2.87 Å"}, "lowest_mixture_of_other_formulas": [{"formula": "TlAlTe2", "space_group": "I4/mcm", "share_of_atoms": 0.5, "formation_energy_eV_per_atom": -0.55, "structure_is_by_analogy": true}, {"formula": "Li2Te", "space_group": "Fm-3m", "share_of_atoms": 0.375, "formation_energy_eV_per_atom": -1.178, "structure_is_from": "the Materials Project"}, {"formula": "Te", "share_of_atoms": 0.125}], "energy_above_that_mixture_meV_per_atom": 44}, "notes_on_the_results": {"notes": ["Through its 4 Te, each Li shares corners with 4 Li (Li–Te–Li 108°), 4 Tl and 4 Al. Through its 4 Te, Tl shares corners with 8 Li and 4 Al. Through its 4 Te, Al shares corners with 8 Li and 4 Tl.", "No moments survive from a start with parallel spins.", "The band gap is indirect, from Γ to the zone-boundary point k = (0, 0, 1). The least direct gap lies at Γ. Here k is in the reciprocal axes of the conventional cell."], "on_the_method": {"known_error": "On compounds with a large volume per atom in our tests, it missed measured formation enthalpies by 0.06 eV per atom and volumes by 1.7% on average. Its competing phases and elements may have used any of our builds. Put on one zero, their energies agreed within 0.13 meV per atom in nine of ten, but about one magnetic run in fifty ended in another state."}}, "run_times": {"relaxation_and_ground_state": ["The learned potential PET-MAD, first guess at the structure, which DFT may not use (8 atoms): 12 s on 4 vCPUs (Intel Xeon).", "r²SCAN+rVV10 single point, 3 runs (8 atoms): from 7 s (3×3×3 k-mesh) to 13 s (144 k-points) on 4 vCPUs (Intel Xeon), summing to 32 s.", "r²SCAN+rVV10 relaxation (8 atoms, 32 k-points, 6 steps): 17 s on 4 vCPUs (Intel Xeon).", "r²SCAN+rVV10 single point with band energies, 2 runs (8 atoms, 36 k-points): 15 s (bands at 16 k-points) and 19 s (bands at 49 k-points) on 4 vCPUs (Intel Xeon).", "r²SCAN+rVV10+SOC single point with band energies, 2 runs (8 atoms, 3×3×3 k-mesh): 7 s (with a search for the band edges over many further k-points) and 8 s (bands at 8 k-points) on 16 vCPUs (Intel Xeon).", "Together these used 10 vCPU-minutes."]}}